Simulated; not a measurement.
{"formula": "La4Bi2SbSe", "space_group": "P2/m", "property": "relaxed structure and formation energy", "method": {"name": "r²SCAN+rVV10", "program": "dft"}, "notes": ["A learned potential took the relaxation's first steps, and DFT finished it. No distortion of lower symmetry was looked for, except any that an order of spins or orbitals brings, so the crystal may be unstable against one.", "The values with spin–orbit coupling rest on a further run, with no atom moved. All the others leave it out.", "The hull is built from a list of measured and predicted phases of these elements, in the same method. Most of those were relaxed by a learned potential and then loosely by DFT, which in a few left the potential's cell as it was.", "Without spin–orbit coupling, which lowers free atoms of Tl, Pb, Bi and Po, the cohesive energy is too high.", "The states at the Fermi level are averaged over about 0.1 eV.", "A label such as La1 counts that element's sites, in the structure's order.", "Our list of phases has no other structure of this formula, so none was compared."], "values": {"formation_energy_eV_per_atom": -1.595, "energy_above_hull_meV_per_atom": 10, "cohesive_energy_eV_per_atom": 5.03, "band_gap_eV": 0.0, "states_at_fermi_level_per_eV_per_atom": 0.31, "unenhanced_sommerfeld_coefficient_mJ_per_K2_per_mol_of_atoms": 0.73, "density_g_per_cm3": 7.19, "volume_Å3_per_atom": 33.88, "magnetic_order": "none", "formation_energy_with_spin_orbit_eV_per_atom": -1.59, "band_gap_with_spin_orbit_eV": 0.0, "states_at_fermi_level_with_spin_orbit_per_eV_per_atom": 0.32, "dimensions_of_bonding": 3, "is_polar": false, "nearest_neighbours_Å": {"La–Se": 3.18, "La–Sb": 3.21, "La–Bi": 3.26}, "neighbours": {"La1": "1 Se at 3.18 Å, 2 Sb at 3.22 Å and 3 Bi (2 at 3.26 and 1 at 3.29 Å)", "La2": "2 Se at 3.19 Å, 1 Sb at 3.21 Å and 3 Bi (1 at 3.26 and 2 at 3.28 Å)", "Bi1": "6 La (4 at 3.28 and 2 at 3.29 Å) [octahedron]", "Bi2": "6 La at 3.26 Å [octahedron]", "Sb": "6 La (2 at 3.21 and 4 at 3.22 Å) [octahedron]", "Se": "6 La (2 at 3.18 and 4 at 3.19 Å) [SeLa₆ octahedron]"}, "lowest_mixture_of_other_formulas": [{"formula": "LaBi", "space_group": "Fm-3m", "share_of_atoms": 0.5, "formation_energy_eV_per_atom": -1.305, "structure_is_from": "the Materials Project"}, {"formula": "La3Sb2Se", "space_group": "Fddd", "share_of_atoms": 0.375, "formation_energy_eV_per_atom": -1.783, "structure_is_from": "Alexandria"}, {"formula": "LaSe", "space_group": "Fm-3m", "share_of_atoms": 0.125, "formation_energy_eV_per_atom": -2.274, "structure_is_from": "the Materials Project"}], "energy_above_that_mixture_meV_per_atom": 10}, "structure": {"cell": {"a": 7.921, "b": 4.582, "c": 7.922, "beta": 109.5}, "sites": [["La", "2m", 0.251, 0, 0.7428], ["La", "2n", 0.2555, 0.5, 0.2587], ["Bi", "1a", 0, 0, 0], ["Bi", "1e", 0.5, 0.5, 0], ["Sb", "1f", 0, 0.5, 0.5], ["Se", "1g", 0.5, 0, 0.5]], "relaxed_in": "r²SCAN+rVV10", "before_relaxation": {"source": "a calculated one from the Alexandria database", "space_group": "P2/m", "cell": {"a": 7.95, "b": 4.599, "c": 7.955, "beta": 109.49}, "sites": [["La", "2m", 0.251, 0, 0.7419], ["La", "2n", 0.2563, 0.5, 0.2601], ["Bi", "1a", 0, 0, 0], ["Bi", "1e", 0.5, 0.5, 0], ["Sb", "1f", 0, 0.5, 0.5], ["Se", "1g", 0.5, 0, 0.5]]}}, "notes_on_the_results": {"notes": ["The formation energy is relative to double hcp La, rhombohedral Bi, rhombohedral Sb and trigonal Se.", "No lower state came from starting with parallel spins."], "on_the_method": {"known_error": "On compounds with a large volume per atom in our tests, it missed measured formation enthalpies by 0.06 eV per atom and volumes by 1.7% on average. Its competing phases and elements may have used any of our builds. Put on one zero, their energies agreed within 0.13 meV per atom in nine of ten, but about one magnetic run in fifty ended in another state."}}, "run_times": {"relaxation_and_ground_state": ["The learned potential PET-MAD, first guess at the structure, which DFT may not use (8 atoms): 11 s on 4 vCPUs (AMD EPYC).", "r²SCAN+rVV10 single point, 2 runs (8 atoms): 12 s (120 k-points, light settings) and 25 s (32 k-points, spin-polarised) on 4 vCPUs (AMD EPYC).", "r²SCAN+rVV10 single point, 3 runs (8 atoms): from 9 s (120 k-points, spin-polarised, light settings) to 12 s (336 k-points) on 16 vCPUs (AMD EPYC), summing to 30 s.", "r²SCAN+rVV10 relaxation (8 atoms, 128 k-points, 4 steps): 13 s on 16 vCPUs (AMD EPYC).", "r²SCAN+rVV10 single point with band energies (8 atoms, 168 k-points, bands at 236 k-points): 18 s on 16 vCPUs (AMD EPYC).", "r²SCAN+rVV10 single point with density of states (8 atoms, 80 k-points, 640-point k-mesh for the density of states): 8 s on 16 vCPUs (AMD EPYC).", "r²SCAN+rVV10+SOC single point with density of states (8 atoms, 80 k-points, 640-point k-mesh for the density of states): 47 s on 16 vCPUs (AMD EPYC).", "Together these used 34 vCPU-minutes."]}}